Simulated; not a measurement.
{"material": "amorphous Al₇₅Y₁₃.₃Ni₁₁.₇", "nominal_atomic_percent": {"Al": 75.0, "Ni": 11.7, "Y": 13.3}, "how_its_cells_were_made": "The learned potential PET-MAD-S 1.6 cooled 6 melts of about 99 atoms (starting temperature 1700 to 2100 K) at 19 to 23 K/ps, with its pressure corrected to DFT's, to 45% of their starting temperature, and then to 300 K in a few ps. VASP, in r²SCAN at one k-point, without spin, then relaxed each glass's atoms and volume at 0 K. So fast a quench leaves more disorder than a real glass has, and the composition may really crystallise or unmix.", "cell": "Number 4 of 6. One cell's values scatter about the glass's.", "atoms_in_the_cell": {"Al": 76, "Ni": 12, "Y": 14}, "structure": {"method": "A learned potential's quench, relaxed in r²SCAN by VASP.", "cubic_cell_side_angstrom": 12.16, "positions_angstrom": {"Al": [[3.37, 12.08, 9.89], [7.54, 9.12, 10.6], [4.57, 10.32, 8.4], [6.68, 5.6, 10.36], [5.0, 8.2, 10.48], [5.39, 11.67, 4.56], [6.6, 9.19, 5.57], [9.91, 1.89, 5.76], [5.41, 9.02, 2.84], [1.07, 9.41, 4.89], [1.67, 1.32, 7.68], [2.71, 5.41, 8.43], [8.8, 5.18, 12.05], [4.57, 1.56, 2.83], [3.09, 0.85, 5.4], [0.45, 12.1, 5.33], [8.69, 7.14, 9.31], [7.67, 11.77, 6.04], [3.43, 7.95, 7.87], [7.53, 1.07, 0.37], [10.79, 6.37, 10.49], [2.9, 3.44, 6.55], [5.99, 11.52, 1.8], [7.43, 3.14, 6.21], [4.1, 1.04, 0.34], [8.72, 1.06, 8.14], [7.08, 11.15, 8.65], [3.12, 7.96, 3.75], [1.4, 5.45, 10.83], [1.55, 1.55, 1.15], [10.69, 6.03, 7.63], [9.16, 3.01, 1.41], [0.5, 7.79, 11.6], [11.26, 3.85, 10.2], [11.59, 9.66, 9.44], [10.56, 6.41, 4.92], [7.21, 3.11, 8.97], [7.32, 5.47, 7.77], [4.95, 4.05, 8.12], [8.53, 7.55, 6.49], [11.93, 10.78, 2.9], [5.04, 2.88, 5.12], [3.01, 3.94, 0.94], [0.48, 11.83, 10.52], [9.5, 3.98, 3.93], [5.26, 6.2, 2.72], [10.97, 9.82, 0.37], [2.58, 5.48, 3.21], [4.02, 10.4, 0.26], [0.45, 3.94, 7.87], [10.62, 11.42, 7.21], [6.07, 11.42, 11.1], [0.8, 7.42, 8.78], [9.95, 11.7, 4.54], [5.12, 2.33, 10.4], [11.27, 8.69, 6.72], [9.64, 11.93, 1.62], [8.35, 9.46, 1.0], [11.36, 1.48, 9.07], [6.36, 8.19, 8.17], [9.67, 3.55, 7.8], [3.95, 9.54, 5.68], [10.04, 7.32, 0.79], [9.08, 9.52, 8.33], [2.26, 2.75, 3.5], [2.37, 9.54, 10.33], [6.67, 7.04, 0.57], [4.13, 4.99, 10.73], [11.24, 1.77, 12.0], [1.4, 9.88, 0.78], [9.01, 2.55, 10.77], [7.86, 10.39, 3.55], [6.83, 4.48, 3.9], [10.38, 9.0, 4.09], [0.1, 4.6, 3.87], [0.57, 2.6, 5.59]], "Ni": [[9.05, 9.81, 5.83], [11.01, 4.18, 5.97], [8.5, 5.3, 5.67], [2.82, 7.17, 10.14], [7.22, 1.07, 10.1], [12.06, 11.89, 0.8], [6.06, 9.34, 0.3], [4.43, 3.94, 3.08], [2.26, 11.84, 11.97], [9.91, 8.64, 10.75], [4.99, 6.32, 8.77], [8.93, 4.8, 9.64]], "Y": [[8.06, 7.27, 3.38], [7.62, 1.44, 3.51], [2.77, 11.26, 3.0], [5.12, 1.1, 7.64], [0.32, 7.61, 2.6], [1.66, 10.48, 7.56], [11.43, 1.73, 3.1], [6.13, 3.88, 0.77], [11.89, 4.63, 0.93], [1.98, 2.57, 10.38], [9.49, 11.6, 10.65], [1.26, 6.46, 5.95], [3.36, 7.35, 0.69], [5.18, 6.38, 5.76]]}}, "density": {"method": "The volume that VASP's r²SCAN gave after the learned potential's quench.", "known_error": "Against 31 measured amorphous metals it was 3% high on average, and its root-mean-square error in a change was 9%.", "g_per_cm3": 3.69}, "resistivity": {"method": "Calculated by the Kubo–Greenwood formula, in r²SCAN without spin, by our plane-wave PAW DFT code, at 500 eV on a shifted 3×3×3 mesh. The formula's delta function is broadened to a half-width of 0.1 eV at 1/e of its height. The conductivity is averaged over the axes. The structure is VASP's relaxed one, with no thermal motion, so the temperature enters only by the Fermi function. Spin–orbit coupling, localisation beyond the cell, and a real sample's impurities, voids and surfaces are left out.", "known_error": "It narrowly missed our bar on 93 measured amorphous metals with under 40% of Mn, Fe and Co. It was about 10% low on average, and the root-mean-square error of the logarithm was 26% (32% among films), against 53% for one constant. By a split made afterwards, the 71 that are based on transition metals give 21% against 28%, with 83% of clearly different pairs in the right order, where our bar is 85%. All ten that measure over 300 µΩ cm came out at 0.4 to 0.7 of that. Only one of the 93 held nitrogen, and none was a boride or phosphide of an early transition metal.", "at_300_k_microohm_cm": 120.0, "at_other_broadenings_microohm_cm": {"0.05 eV": 134.0, "0.2 eV": 114.0, "0.4 eV": 115.0}, "notes_on_the_results": {"cautions": ["Among the checked alloys that were calculated at 100 to 200 µΩ cm, one constant did as well as this method (22%), so a small difference from another such alloy may not be real."]}}, "density_of_states": {"method": "Our sums over the same levels, in r²SCAN without spin, by our plane-wave PAW DFT code, each broadened by exp(−x²/s²) with s = 0.15 eV, and counting both spins.", "known_error": "It wasn't checked against measurements. A measured Sommerfeld coefficient is larger than the bare one, by the electrons' coupling to vibrations and spins.", "at_the_fermi_level_per_ev_and_atom": 0.38}, "run_times": ["r²SCAN ground state and Kubo–Greenwood sums in our DFT code (102 atoms): 108 s on 16 vCPUs (AMD EPYC)."]}